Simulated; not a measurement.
{"series": "recombinative desorption, as the cover of the other sites changes (reaction: H* + Cl* → HCl(g); crystal: Si; face: (001)-2×1; at neighbouring atoms of two dimers in one row (Si–H and Ge–Cl))", "what_changes": "the cover of the other sites", "about": "These values are gathered from the members' own records, and the series may have further members that aren't given here. A pair of members is compared in the methods that have both. The methods disagree on it if two put it in opposite orders, each by more than any stated margin, and it's otherwise too close to tell if one is within that margin. Signs are counted likewise. A percentage is null where the mean size is within the margin. Agreement between methods doesn't show that they're right.", "quantities": [{"quantity": "the reaction energy, in eV", "methods_and_checks": [{"for": ["H"], "about": "Plane-wave PAW DFT on slabs in the DFT code, with no zero-point terms. A learned potential proposed the structures, r²SCAN+rVV10 converged them, and any other method is a single point on those. This sort of step missed our check against measurements. Against 6 measured barriers to the desorption of H₂ from Si, Ge and diamond, and of HCl and HBr from Ge, with zero-point terms added and the lowest of our mechanisms for each, r²SCAN+rVV10 was off by 0.33 eV on average (15% of their mean size), and too high in 4. On the same structures the error was 0.34 eV (15%) in HSE06-D3(BJ), 0.43 eV (19%) in rev-vdW-DF2, 0.49 eV (21%) in RPBE. Of 8 differences over 0.3 eV between those cases, r²SCAN+rVV10 had the right sign in 8, and was off by 0.63 eV (39%) on average. Most of the references rest on desorption peaks with an assumed prefactor, and are uncertain by about 15%. The largest misses, on diamond, are each for one mechanism. RPBE has no dispersion term, so can put a state that dispersion binds, as it does a large adsorbed molecule, far too high. The methods' agreement is therefore also counted without it. A value “on a cluster” is a hybrid's on the slab, corrected to the named method on a cluster that is cut from it, and so isn't independent of that hybrid's."}, {"for": ["none"], "about": "Plane-wave PAW DFT on slabs in the DFT code, with no zero-point terms. A learned potential proposed the structures, r²SCAN+rVV10 converged them, and any other method is a single point on those. This sort of step missed our check against measurements. Against 6 measured barriers to the desorption of H₂ from Si, Ge and diamond, and of HCl and HBr from Ge, with zero-point terms added and the lowest of our mechanisms for each, r²SCAN+rVV10 was off by 0.33 eV on average (15% of their mean size), and too high in 4. On the same structures the error was 0.34 eV (15%) in HSE06-D3(BJ), 0.43 eV (19%) in rev-vdW-DF2, 0.49 eV (21%) in RPBE. Of 8 differences over 0.3 eV between those cases, r²SCAN+rVV10 had the right sign in 8, and was off by 0.63 eV (39%) on average. Most of the references rest on desorption peaks with an assumed prefactor, and are uncertain by about 15%. The largest misses, on diamond, are each for one mechanism. RPBE has no dispersion term, so can put a state that dispersion binds, as it does a large adsorbed molecule, far too high. The methods' agreement is therefore also counted without it."}], "members": [{"member": "H", "note": "Its own record lists a doubt.", "r²SCAN+rVV10": 2.68, "HSE06-D3(BJ)": 2.7, "rev-vdW-DF2": 2.59, "RPBE": 2.26}, {"member": "none", "note": "Its own record lists a doubt.", "r²SCAN+rVV10": 2.15, "HSE06-D3(BJ)": 2.04, "rev-vdW-DF2": 1.68, "RPBE": 1.37}], "agreement": {"margin": 0.03, "all methods but RPBE": {"on_each_member's_sign": {"agree": 2, "disagree": 0}, "on_each_pair's_order": {"agree": 1, "disagree": 0}}, "all methods": {"on_each_member's_sign": {"agree": 2, "disagree": 0}, "on_each_pair's_order": {"agree": 1, "disagree": 0}}, "HSE06-D3(BJ) against r²SCAN+rVV10": {"on_each_member's_sign": {"agree": 2, "disagree": 0}, "on_each_pair's_order": {"agree": 1, "disagree": 0}, "mean_difference": -0.045, "mean_absolute_difference_as_percent_of_the_mean_size": 2.7, "mean_absolute_difference_in_changes_between_members_as_percent_of_their_mean_size": 24.5}, "rev-vdW-DF2 against r²SCAN+rVV10": {"on_each_member's_sign": {"agree": 2, "disagree": 0}, "on_each_pair's_order": {"agree": 1, "disagree": 0}, "mean_difference": -0.28, "mean_absolute_difference_as_percent_of_the_mean_size": 11.6, "mean_absolute_difference_in_changes_between_members_as_percent_of_their_mean_size": 71.7}, "RPBE against r²SCAN+rVV10": {"on_each_member's_sign": {"agree": 2, "disagree": 0}, "on_each_pair's_order": {"agree": 1, "disagree": 0}, "mean_difference": -0.6, "mean_absolute_difference_as_percent_of_the_mean_size": 24.8, "mean_absolute_difference_in_changes_between_members_as_percent_of_their_mean_size": 67.9}}}]}